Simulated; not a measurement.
{"formula": "Ag9In2Ga", "space_group": "P4/mmm", "property": "plasma frequency and Fermi velocity", "method": {"name": "r²SCAN", "program": "The DFT code and BoltzTraP2 26.3.1", "known_error": "In our tests on 28 metals, its plasma frequencies missed the measured ones by 13% in the median and were mostly too high, most of all in the magnets Fe and FeSn, at 1.7 and 2.6 times the measured."}, "notes": ["BoltzTraP2 interpolated the bands from 4332 irreducible k-points. The sums over the Fermi surface are at 300 K, without spin–orbit coupling. The plasma frequency is Drude's, unscreened. All electrons are taken to have one mean free path λ, which isn't calculated. Correlations that make electrons heavier are left out."], "values": {"plasma_frequency_eV": 7.92, "rms_fermi_velocity_1e5_m_per_s": 12.1, "resistivity_times_mean_free_path_1e-16_ohm_m2": 9.84, "lowest_plasma_frequency_eV": 7.75, "highest_plasma_frequency_eV": 8.0, "resistivity_times_mean_free_path_along_best_axis_1e-16_ohm_m2": 9.62, "resistivity_times_mean_free_path_along_worst_axis_1e-16_ohm_m2": 10.3}, "structure": {"cell": {"a": 4.136, "c": 12.545}, "sites": [["Ag", "1a", 0, 0, 0], ["Ag", "2e", 0, 0.5, 0.5], ["Ag", "2g", 0, 0, 0.3292], ["Ag", "4i", 0, 0.5, 0.1594], ["In", "2h", 0.5, 0.5, 0.3302], ["Ga", "1c", 0.5, 0.5, 0]], "relaxed_in": "r²SCAN", "starting_structure": "a calculated one from the Alexandria database"}, "ground_state": {"method": "r²SCAN", "program": "dft", "energy_above_hull_meV_per_atom": 22, "magnetic_order": "none"}, "notes_on_the_results": {"notes": ["The plasma frequency is 8.00 eV in the ab plane and 7.75 along c, with a root mean square of 7.92. On their own k-mesh, these sums have 0.29 states per eV and atom at the Fermi level.", "The resistivity times λ is 9.62 × 10⁻¹⁶ Ω m² in the ab plane and 10.3 along c, with a harmonic mean of 9.84."]}, "run_times": {"this_property": ["r²SCAN single point with band energies (12 atoms, 196 k-points, bands at 50 k-points): 23 s on 4 vCPUs (AMD EPYC).", "r²SCAN single point with band energies, 17 runs (12 atoms, 196 k-points): from 13 s (bands at 243 k-points) to 53 s (bands at 320 k-points) on 16 vCPUs, summing to 7.6 min.", "BoltzTraP2, band interpolation and Boltzmann transport, 5 runs (12 atoms, 8 bands): from 12 s (105 irreducible k-points) to 34 s (1,598 irreducible k-points) on 4 vCPUs (AMD EPYC), summing to 94 s.", "BoltzTraP2, band interpolation and Boltzmann transport (12 atoms, 8 bands, 4,332 irreducible k-points): 78 s on 32 vCPUs (AMD EPYC).", "Together these used 2.9 vCPU-hours."]}}